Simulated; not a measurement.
{"formula": "Li2TaNbO6", "space_group": "P4mm", "property": "large polarons", "method": {"name": "r²SCAN, by Fröhlich's model and Feynman's solution of it, from the band masses, the Born charges and the vibrations at Γ", "program": "dft", "known_error": "In our tests on six simple semiconductors and halides, the electrons' coupling lay within 20% of the value that follows from measurements in five (listed by Devreese, arXiv:cond-mat/0004497) and was half of it in CuCl (whose measured phonon we took from memory), and holes, edges of d or f bands and compounds of Pb, Bi or Po weren't tested."}, "notes": ["Spin–orbit coupling is left out. Where the edge is made of the p, d or f levels of Ta, it can change a mass severalfold, and the other values change with the mass.", "Masses are in electron masses, at the polar phonons' energy from each band edge, and α is the Fröhlich coupling. The model leaves out short-range forces, which can trap a carrier whatever its α.", "The remaining notes are on the crystal's structure and ground state.", "The gap in r²SCAN is typically 20 to 30% too narrow, by our tests."], "values": {"electron_frohlich_coupling": 2.21, "electron_polaron_binding_meV": 190, "electron_polaron_mass_m_e": 1.1, "hole_frohlich_coupling": null, "hole_polaron_binding_meV": null, "hole_polaron_mass_m_e": null, "mean_longitudinal_polar_phonon_meV": 84}, "structure": {"cell": {"a": 5.526, "c": 4.07}, "sites": [["Li", "2c", 0.5, 0, 0], ["Ta", "1a", 0, 0, 0.2643], ["Nb", "1b", 0.5, 0.5, 0.2705], ["O", "1a", 0, 0, 0.7101], ["O", "1b", 0.5, 0.5, 0.7084], ["O", "4d", 0.25, 0.25, 0.1854]], "relaxed_in": "r²SCAN", "starting_structure": "a calculated one from the Alexandria database"}, "ground_state": {"method": "r²SCAN", "program": "dft", "energy_above_hull_meV_per_atom": 91, "magnetic_order": "none"}, "notes_on_the_results": {"notes": ["ε∞ is 4.18 and ε₀ is 30.6, and 1/ε∞ − 1/ε₀, as a mean over directions, is 0.203. The longitudinal polar modes that screen most lie between 50 and 115 meV.", "Electrons, at Γ: the conductivity mass is 0.55, and α uses ⟨√m⟩² = 0.72. Summed over the polar modes, α is 2.21, and with a mean phonon of 83 meV the length √(ħ/2mω) is 8.0 Å. The polaron is bound by 190 meV, and its mass is 1.1. With the band's anisotropy, the coupling is taken to add to the polaron's mass as α = 3.13 would in a round band. By direction and band, the masses run from about 0.35 to 7.7 or more, so one mass stands for them only roughly.", "Holes, at A: the conductivity mass is 1.5, and α uses ⟨√m⟩² = 2.5, over 2 bands. Summed over the polar modes, α is 4.13, and with a mean phonon of 85 meV the length √(ħ/2mω) is 4.3 Å. The polaron is bound by 372 meV, and its mass is 5.2. With the band's anisotropy, the coupling is taken to add to the polaron's mass as α = 4.82 would in a round band. The bands' mixing, which is left out, would make the polaron heavier. By direction and band, the masses run from about 1.0 to 110 or more, so one mass stands for them only roughly. So heavy a carrier, with so short a length, may really be a small polaron, which this model doesn't describe. None of these numbers for the holes counts as a value, since in some directions their band turns back short of the energy at which its mass is fitted, which can make the conductivity mass several times too light, and since in r²SCAN another valley at Z, or a flat stretch of the band, lies within 0.05 eV of their edge, and the model leaves that out."]}, "run_times": {"this_property": ["r²SCAN DFPT Γ-point phonons, permittivity and Born charges with their ground state (10 atoms, 175 k-points, 175-point k-mesh for the density and further k-points of its own for the field's response): 22 s on 16 vCPUs (AMD EPYC).", "r²SCAN single point with band energies, 4 runs (10 atoms, 72 k-points): from 5 s (bands at 10 k-points) to 7 s (bands at 49 k-points) on 4 vCPUs (AMD EPYC), summing to 25 s.", "Together these used 7.5 vCPU-minutes."]}}